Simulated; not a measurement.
{"film": "amorphous In–Ga–Zn oxide (In:Ga:Zn = 1:3:6)", "defect": "an oxygen vacancy", "method": "Plane-wave PAW DFT in VASP 6.6.1, with the potentials In_d, Ga_d_GW, Zn, O and H, at 450 eV, in a periodic amorphous cell of about 72 metal atoms, made self-consistent at the one k-point (¼, ¼, ¼). Each run begins with a rough one in PBEsol, which in a charged cell gives a BRMIX warning, as it starts from neutral atoms. Every run is a single point at a structure that r²SCAN relaxed in our DFT code, in a cell that a learned potential had quenched. A defect's structure is a minimum from a search about one site. It needn't be the lowest there, nor its charge the stable one. The cell has one defect for about 100 O, and a uniform background cancels any charge. Its O are matched to the perfect film's by the least movement, which also names any vacant site, and a distance from the defect is from the nearest of that site and its H. The O K edge is the absorption of X-rays by one O's 1s electron, in the dipole approximation, as the mean of three polarisations. The cell is made self-consistent, without spin, with a whole 1s electron or half of one taken from that O and from the cell, in the meta-GGA r²SCAN or LAK. With that density held, the empty levels are found at four special k-points. A line's energy is its level, plus the cost in total energy of the whole hole in the same functional, plus one constant for each method, which puts crystalline ZnO's highest peak at 537.6 eV, the median of seven published spectra, which span 1.1 eV. Lines are Gaussians, 1 eV wide at half height, and there are no vibrations or excitations of a second electron. Everything is for 528 to 548 eV. The edge is where the cross-section first reaches 0.25 Mb, the mean energy is weighted by it, and a peak is a maximum that stands out by 3% of the highest. An initial-state shift is the depth of r²SCAN's 1s level with no hole, less the mean in the perfect cell. For that, the levels of the half of the atoms that lie furthest from the defect are aligned with the perfect cell's. The O is the hydroxyl's, or at a vacancy the one within 4 Å whose level the vacancy changes most, up or down. It's compared with the O at the same site of the perfect film. A film's spectrum would be the mean over all its O. In, Ga and Zn count as bonded to O within 2.65, 2.35 and 2.5 Å, and to H within 2.45, 2.2 and 2.25, and H to O within 1.3.", "film's_making": "The film is modelled by 8 cubic, periodic and stoichiometric cells of 154 atoms, with no surface and no hydrogen of their own. A learned potential cooled each from a melt, at 10 K/ps from 1,900 to 700 K, at no pressure. r²SCAN relaxed the cells to zero pressure, though a cube keeps a shear stress of about 1 GPa, and aged them: it put a vacancy (neutral, and +2) or a proton at each O, or a hydride beside each metal atom, relaxed, undid that and relaxed again, and kept any form that was over 0.04 eV lower with no O–O or metal–metal bond. A wider search can still find lower ones. A sputtered or ALD film isn't made so, and its structure may differ.", "known_errors": "At three sites in r²SCAN with a whole hole, a 3×3×3 mesh in place of the four k-points changed the cross-section by 1% on average, and moved the edge and peaks by at most 0.1 eV, though a faint peak can come or go. No larger cell was tried, and no second code has repeated a spectrum.", "lab_check": "Six measured peaks of crystalline β-Ga₂O₃, In₂O₃ and Mg(OH)₂ were compared with our nearest ones. On the scale that we had fixed beforehand, from the highest peaks of ZnO and MgO, r²SCAN's with a whole hole were 1.0 eV off on average, or 30% of the peaks' spacing, which misses our bar of 15%. That matched different peaks of MgO, so after seeing the spectra we set the scale here on ZnO alone. On it the miss is 0.5 eV (15%) with a whole hole in either functional, which is no fresh test. Half a hole does as well on the oxides, but gives no separate first peak in the hydroxide. The heights weren't checked, and we found no measured spectrum of a film like these or of a defect.", "series": "O K edges: oxygen vacancies in amorphous In–Ga–Zn oxide (In:Ga:Zn = 1:3:6)", "cell": {"name": "cell 5, site 107", "atoms_with_no_defect": "In7 Ga21 Zn42 O84", "side_Å": 12.36, "film's_density_g/cm³": 5.44}, "charge": "0", "metals_about_the_vacant_site_in_the_perfect_film": "Ga2Zn", "atoms_within_4_Å_of_the_defect_or_described_below,_by_their_numbers_in_this_cell,_xyz_in_Å": "the vacant site: 0.00 0.00 0.00; Ga 25: 0.32 -0.35 -0.83; O 145: 1.15 -1.00 0.80; Ga 13: -1.53 1.11 -0.69; Zn 31: 0.27 -0.13 2.37; O 84: 1.28 0.73 -2.34; O 88: 0.22 -1.71 -2.21; O 133: 2.41 1.66 0.28; Zn 42: 3.00 -0.15 0.70; O 151: -0.75 2.60 -1.63; O 91: -2.40 2.02 0.67; O 146: -1.34 0.91 2.88; O 144: -2.95 0.32 -1.61; O 125: -0.53 -3.06 1.67; O 139: 1.44 1.44 2.93; O 119: 3.26 -1.01 -1.13; Zn 30: 2.53 2.01 -1.60; Ga 8: 1.90 2.68 1.66; Zn 57: 2.18 -0.90 -2.83; Zn 39: -3.08 0.70 2.02; O 122: -3.43 -1.01 1.24; In 4: 1.53 -3.27 1.20; Zn 49: -0.13 1.87 -3.42; O 87: 0.34 3.68 1.27", "O": "atom 122", "is": "the most changed O within 4 Å", "neighbours_(and_how_many_O_each_metal_has)": "Ga at 1.80 Å (4 O), Zn at 1.91 Å (4 O), Zn at 1.92 Å (5 O)", "from_the_defect_Å": 3.78, "in_the_perfect_film": "Ga at 1.84 Å (4 O), Zn at 1.95 Å (4 O), Zn at 1.97 Å (5 O), Zn at 2.35 Å (5 O)", "moved_from_there_Å": 0.66, "initial-state_shift_in_r²SCAN_eV": -0.24, "of_which_the_change_from_the_perfect_film_eV": -0.7, "absorption_in_the_perfect_film": {"cross-section_in_Mb_at_every_0.5_eV_from_528_eV": {"r²SCAN, whole hole": "0.00 0.00 0.00 0.00 0.00 0.00 0.01 0.03 0.09 0.22 0.37 0.52 0.82 1.36 1.58 1.36 1.23 1.10 0.86 0.70 0.60 0.54 0.47 0.42 0.39 0.35 0.35 0.37 0.43 0.48 0.48 0.43 0.34 0.28 0.29 0.33 0.36 0.36 0.33 0.31 0.32", "r²SCAN, half a hole": "0.00 0.00 0.00 0.00 0.00 0.00 0.02 0.05 0.12 0.21 0.32 0.42 0.66 1.11 1.40 1.42 1.48 1.42 1.22 1.00 0.89 0.80 0.69 0.56 0.47 0.44 0.46 0.52 0.59 0.60 0.57 0.48 0.38 0.35 0.37 0.41 0.42 0.39 0.36 0.35 0.37", "LAK, whole hole": "0.00 0.00 0.00 0.00 0.00 0.00 0.01 0.04 0.12 0.26 0.41 0.58 0.94 1.43 1.50 1.25 1.17 1.03 0.78 0.62 0.55 0.50 0.45 0.41 0.37 0.33 0.34 0.37 0.42 0.46 0.46 0.41 0.32 0.28 0.29 0.33 0.36 0.35 0.32 0.31 0.32"}, "peaks_in_eV_(and_Mb)": {"r²SCAN, whole hole": "534.9 (1.59), 542.7 (0.49), 546.2 (0.37)", "r²SCAN, half a hole": "536.1 (1.48), 542.4 (0.60), 545.8 (0.42)", "LAK, whole hole": "534.8 (1.54), 542.7 (0.47), 546.2 (0.36)"}, "edge_eV": {"r²SCAN, whole hole": 532.6, "r²SCAN, half a hole": 532.67, "LAK, whole hole": 532.48}, "mean_energy_eV": {"r²SCAN, whole hole": 538.46, "r²SCAN, half a hole": 538.76, "LAK, whole hole": 538.38}}, "absorption_with_the_defect": {"cross-section_in_Mb_at_every_0.5_eV_from_528_eV": {"r²SCAN, whole hole": "0.00 0.00 0.00 0.00 0.00 0.00 0.02 0.07 0.15 0.25 0.37 0.58 0.83 1.03 1.07 1.13 1.20 1.15 1.03 0.87 0.72 0.57 0.49 0.48 0.47 0.45 0.46 0.44 0.41 0.41 0.38 0.31 0.27 0.29 0.32 0.34 0.34 0.32 0.29 0.28 0.29", "r²SCAN, half a hole": "0.00 0.00 0.00 0.00 0.00 0.02 0.05 0.10 0.16 0.23 0.35 0.48 0.63 0.77 0.84 1.02 1.25 1.38 1.39 1.26 1.00 0.80 0.72 0.68 0.64 0.62 0.61 0.57 0.55 0.52 0.43 0.36 0.35 0.37 0.39 0.41 0.40 0.35 0.32 0.30 0.32", "LAK, whole hole": "0.00 0.00 0.00 0.00 0.00 0.01 0.03 0.08 0.17 0.27 0.42 0.63 0.85 1.01 1.06 1.12 1.18 1.09 0.96 0.82 0.66 0.53 0.48 0.46 0.45 0.44 0.45 0.42 0.39 0.38 0.36 0.29 0.26 0.28 0.32 0.34 0.33 0.31 0.28 0.27 0.28"}, "peaks_in_eV_(and_Mb)": {"r²SCAN, whole hole": "536.0 (1.20), 545.8 (0.34)", "r²SCAN, half a hole": "536.8 (1.40), 545.6 (0.41)", "LAK, whole hole": "535.9 (1.18), 545.5 (0.34)"}, "edge_eV": {"r²SCAN, whole hole": 532.51, "r²SCAN, half a hole": 532.59, "LAK, whole hole": 532.4}, "mean_energy_eV": {"r²SCAN, whole hole": 538.47, "r²SCAN, half a hole": 538.84, "LAK, whole hole": 538.37}}, "change_from_the_perfect_film_eV": {"edge": {"r²SCAN, whole hole": -0.09, "r²SCAN, half a hole": -0.08, "LAK, whole hole": -0.07}, "mean energy": {"r²SCAN, whole hole": 0.01, "r²SCAN, half a hole": 0.08, "LAK, whole hole": 0.0}}, "run_times": ["r²SCAN ground state, with core levels and field gradients, in VASP, 2 runs (153 to 154 atoms): 506 to 549 s each on 16 vCPUs (AMD EPYC).", "r²SCAN single point with a core hole, and its absorption at that density, in VASP, 2 runs (153 to 154 atoms): 1,618 to 2,284 s each on 16 vCPUs (AMD EPYC).", "r²SCAN single point with half a core hole, and its absorption at that density, in VASP, 2 runs (153 to 154 atoms): 1,395 to 1,694 s each on 16 vCPUs (AMD EPYC).", "LAK single point with a core hole, and its absorption at that density, in VASP, 2 runs (153 to 154 atoms): 1,176 to 1,547 s each on 16 vCPUs (AMD EPYC).", "LAK ground state, with core levels and field gradients, in VASP, 2 runs (153 to 154 atoms): 423 to 747 s each on 16 vCPUs (AMD EPYC)."]}